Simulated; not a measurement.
{"material": "amorphous Ge₃₆Se₆₄", "family": "selector and phase-change alloys", "design": {"base": "Ge", "second": "Se", "second_percent": 64, "third": null, "third_percent": 0, "fourth": null, "fourth_percent": 0}, "nominal_atomic_percent": {"Ge": 36.0, "Se": 64.0}, "method": "One cell of this glass, which learned potentials quenched from the melt and DFT then relaxed. One cell's values scatter about the glass's. The melts were cooled under a load, which was chosen to bring six trial glasses near their measured densities. So fast a quench leaves more disorder than a real glass has, and the composition may really crystallise or unmix. VASP then calculated the cells in r²SCAN+rVV10 at one k-point, without spin. A cell counts as relaxed if no force is over 0.15 eV/Å. A learned potential proposes how the ions follow a strain or a field, and directions in which it slides are pinned. That can leave one cell's modulus a fifth too high. The moduli are Voigt's averages, an upper bound. Neighbours are counted within 0.4 Å of the sum of their covalent radii but not across four-membered rings, and their means are over the atoms. The mean bond length averages each kind of bond's median. The formation energy is from the elements' crystals and molecules, whose runs had their own cutoff and k-meshes, with no correction. The electrons' responses are plain r²SCAN's. The spectrum is of independent electrons on a finer mesh, with the empty bands raised by HSE06's shift. Tauc's line is fitted where α is 100,000 to 400,000 per cm. The index is at 1550 nm, from that spectrum alone. The index leaves out the defects' absorption, below the Tauc gap or under 0.25 eV in r²SCAN. A nearly gapless cell's index can be a fifth from the others'.", "check_against_measurements": {"summary": "Against measurements on chalcogenide films and glasses, this method's mean error, and its root-mean-square error in a change, were: density 3% low and 4% (32 cases, and 1 with no value); Young's modulus 14% low and 20% (32 cases); index 7% high and 11% (18 cases); dielectric constant κ 4% high and 24% (8 cases, and 2 with no value); Tauc gap 22% low and 29% (27 cases). Over amorphous materials of all sorts, they were 1% high and 2% for 50 bond lengths, and 1% high and 13% for 53 coordination numbers. Between like materials the Tauc gap did no better than predicting no change. There were too few cases to judge dielectric constant κ. No formation energy or thermal conductivity was compared.", "properties": {"density": {"bar": "met", "least_change_taken_as_resolved": "10%"}, "Young's modulus": {"bar": "missed, with an error in a change of 20%, against a bar of 13% and 44% for predicting no change", "least_change_taken_as_resolved": "22%"}, "refractive index": {"bar": "missed, with an error in a change of 11%, against a bar of 3.5% and 22% for predicting no change", "least_change_taken_as_resolved": "13%"}, "mean bond length": {"bar": "missed, with an error in a change of 2.7% among films, against a bar of 2% and 22% for predicting no change", "least_change_taken_as_resolved": "4%"}, "mean coordination number": {"bar": "missed, with an error in a change of 13% (15% among films), against a bar of 10% and 69% for predicting no change", "least_change_taken_as_resolved": "17%"}}, "failed": {"Tauc gap, between like materials": "an error in a change of 29%, against a bar of 9% and 24% for predicting no change"}}, "atoms_in_the_cell": {"Ge": 36, "Se": 64}, "density_g_per_cm3": 4.134, "youngs_modulus_gpa": 16.27, "mean_coordination": 2.72, "mean_bond_length_angstrom": 2.389, "formation_energy_ev_per_atom": -0.195, "bulk_modulus_gpa": 13.048, "shear_modulus_gpa": 6.296, "failures": [], "structure_from_the_learned_potential": {"cubic_cell_side_angstrom": 14.363, "positions_angstrom": {"Ge": [[9.423, 3.452, 13.891], [4.8, 6.987, 2.854], [1.709, 3.616, 5.879], [9.571, 6.112, 5.851], [7.348, 4.542, 8.112], [2.032, 7.141, 11.873], [10.003, 11.907, 10.518], [3.388, 5.11, 0.902], [4.628, 10.477, 1.728], [8.192, 9.24, 11.636], [12.89, 11.831, 3.661], [8.08, 0.221, 11.926], [4.321, 12.193, 4.827], [1.018, 3.759, 13.379], [4.869, 11.495, 8.179], [8.372, 10.767, 13.678], [12.958, 2.143, 8.851], [1.887, 0.873, 9.922], [4.704, 9.162, 10.178], [14.054, 7.127, 13.591], [9.6, 10.896, 4.364], [11.875, 8.884, 1.881], [10.407, 6.706, 13.075], [9.81, 5.994, 2.214], [12.235, 4.924, 6.65], [4.641, 4.877, 5.745], [13.913, 0.786, 5.344], [6.787, 12.028, 5.509], [0.58, 14.198, 13.457], [5.379, 12.896, 14.146], [13.602, 0.437, 1.803], [8.662, 14.066, 2.057], [3.382, 3.668, 9.647], [13.313, 13.267, 10.418], [5.454, 0.214, 2.456], [7.153, 3.372, 11.005]], "Se": [[3.332, 3.752, 4.142], [14.209, 4.978, 5.292], [7.432, 4.462, 13.082], [8.855, 3.2, 9.364], [6.444, 3.412, 6.241], [0.802, 13.388, 8.948], [7.31, 1.578, 2.874], [6.636, 13.006, 7.65], [8.44, 10.405, 9.563], [0.711, 2.928, 9.657], [13.325, 1.528, 14.062], [12.275, 1.015, 10.825], [2.553, 6.953, 2.145], [1.426, 8.769, 13.472], [9.828, 10.106, 2.103], [8.342, 6.716, 3.912], [12.002, 6.704, 2.739], [12.151, 4.406, 8.934], [5.729, 4.942, 9.86], [0.005, 5.361, 0.688], [4.072, 11.457, 10.396], [5.058, 7.154, 5.217], [2.936, 4.984, 7.499], [8.132, 6.695, 7.648], [3.353, 5.332, 12.807], [9.134, 14.062, 9.908], [9.803, 3.637, 1.89], [0.297, 12.931, 4.773], [6.079, 1.311, 11.351], [14.204, 6.307, 11.371], [3.172, 10.517, 3.549], [13.881, 10.022, 2.416], [2.381, 3.01, 1.018], [6.082, 8.653, 1.695], [3.023, 11.971, 6.788], [11.749, 13.274, 2.133], [2.467, 0.628, 12.235], [13.572, 2.145, 3.425], [3.902, 0.096, 4.205], [8.779, 7.089, 0.374], [12.048, 8.514, 13.746], [2.816, 7.778, 9.765], [3.917, 1.396, 8.834], [11.646, 10.941, 5.492], [9.577, 1.052, 13.653], [7.778, 9.848, 5.449], [12.124, 0.955, 6.927], [8.755, 13.193, 4.527], [6.896, 12.476, 12.355], [5.614, 5.016, 1.819], [11.591, 7.2, 6.454], [10.44, 11.783, 12.843], [1.216, 13.587, 1.303], [4.638, 0.713, 0.281], [12.004, 11.681, 9.261], [6.009, 8.169, 11.826], [11.287, 4.51, 12.814], [13.928, 12.31, 12.496], [1.553, 1.339, 6.457], [10.338, 3.884, 5.614], [3.732, 11.193, 14.005], [5.593, 9.234, 7.981], [9.695, 7.422, 11.004], [6.461, 12.287, 1.927]]}}, "structure_relaxed_by_dft": {"cubic_cell_side_angstrom": 14.551, "positions_angstrom": {"Ge": [[9.79, 3.586, 14.174], [4.908, 6.958, 2.946], [1.716, 3.703, 6.005], [9.627, 6.15, 5.833], [7.433, 4.444, 8.259], [2.315, 6.95, 12.06], [10.024, 12.061, 10.939], [3.586, 5.103, 0.866], [4.821, 10.509, 2.118], [8.252, 9.202, 11.709], [12.925, 12.256, 3.635], [7.785, 14.376, 12.681], [4.6, 12.52, 5.136], [1.102, 3.643, 13.714], [4.672, 11.783, 8.446], [8.32, 10.542, 13.866], [13.187, 2.21, 8.806], [1.865, 0.766, 10.005], [4.642, 9.269, 10.25], [14.248, 6.913, 13.486], [9.57, 11.642, 4.619], [11.817, 9.521, 1.565], [10.606, 6.844, 13.084], [10.12, 6.395, 2.188], [12.354, 4.983, 6.666], [4.688, 4.866, 5.879], [14.215, 0.945, 5.235], [6.922, 12.393, 6.089], [0.634, 14.467, 13.559], [5.269, 12.554, 14.345], [13.808, 0.585, 1.749], [8.81, 14.417, 0.573], [3.449, 3.544, 9.824], [13.282, 13.573, 10.522], [5.78, 0.005, 2.266], [7.316, 3.142, 11.236]], "Se": [[3.32, 3.86, 4.245], [14.387, 5.03, 5.361], [7.636, 4.223, 13.338], [8.96, 3.099, 9.479], [6.416, 3.31, 6.431], [0.611, 13.554, 9.055], [7.555, 1.5, 2.03], [6.509, 13.28, 8.249], [8.557, 10.573, 9.799], [0.699, 2.845, 9.858], [13.778, 1.794, 14.153], [12.148, 1.125, 10.63], [2.705, 6.974, 2.081], [1.437, 8.576, 13.518], [9.844, 10.869, 2.454], [8.537, 6.976, 3.916], [12.193, 7.29, 2.671], [12.412, 4.466, 8.95], [5.862, 4.756, 10.075], [14.537, 5.344, 0.644], [3.646, 11.446, 10.539], [5.174, 7.111, 5.323], [2.986, 4.976, 7.666], [8.085, 6.612, 7.64], [3.918, 5.457, 13.04], [9.104, 14.21, 10.673], [10.04, 4.014, 1.943], [0.319, 13.318, 4.581], [6.085, 1.175, 11.507], [0.295, 5.877, 11.414], [3.505, 10.689, 4.032], [13.894, 10.376, 2.673], [2.596, 3.0, 1.085], [6.284, 8.681, 2.024], [3.011, 12.499, 6.906], [11.874, 13.768, 2.084], [2.552, 0.491, 12.279], [13.953, 2.351, 3.332], [4.33, 0.133, 4.135], [9.039, 7.348, 0.266], [12.435, 8.366, 13.169], [2.947, 7.661, 9.909], [3.893, 1.276, 8.898], [11.687, 11.911, 5.637], [10.46, 1.349, 14.055], [8.035, 10.311, 5.918], [12.408, 1.114, 6.809], [8.371, 13.761, 4.862], [6.611, 12.136, 12.459], [5.743, 4.987, 1.938], [11.645, 7.229, 6.506], [10.372, 11.711, 13.264], [1.196, 13.838, 1.227], [4.612, 0.216, 0.176], [11.975, 11.862, 9.574], [6.0, 8.312, 11.87], [11.468, 4.647, 12.865], [13.82, 12.756, 12.684], [1.614, 1.408, 6.486], [10.448, 3.918, 5.672], [3.629, 10.883, 0.089], [5.452, 9.552, 8.042], [9.468, 7.226, 11.086], [6.62, 12.212, 1.865]]}}, "run_times": ["melt and quench on a learned NEP in LAMMPS, and an anneal on PET-MAD-S 1.6, 6 runs (100 atoms): 1,339 to 1,362 s each on 4 vCPUs (AMD EPYC).", "r²SCAN+rVV10 relaxation in VASP, 6 runs (100 atoms): 632 to 1,674 s each on 16 vCPUs (AMD EPYC, Intel Xeon).", "r²SCAN response to a field in VASP, 4 runs (100 atoms): 1,299 to 1,549 s each on 16 vCPUs (AMD EPYC).", "r²SCAN+rVV10 force constants in VASP, 4 runs (100 atoms): 442 to 627 s each on 16 vCPUs (AMD EPYC, Intel Xeon).", "r²SCAN+rVV10 elastic constants in VASP, 6 runs (100 atoms): 721 to 1,380 s each on 16 vCPUs (AMD EPYC, Intel Xeon).", "HSE06 levels in VASP, 4 runs (100 atoms): 138 to 206 s each on 16 vCPUs (AMD EPYC).", "r²SCAN optical spectrum in VASP, 4 runs (100 atoms): 346 to 585 s each on 16 vCPUs (AMD EPYC, Intel Xeon)."]}